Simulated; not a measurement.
{"formula": "Hf3Pd7", "space_group": "C2/m", "property": "optical response and colour of a metal", "method": {"name": "r²SCAN", "program": "dft", "known_error": "In our tests on 21 metals, its reflectance near 633 nm missed the measured one by 4 percentage points in the median, but by 19 to 28 in copper, TiN and AuAl₂, and in an earlier test by 38 in VN."}, "notes": ["The spectrum is that of independent particles, without local fields or spin–orbit coupling. The free electrons' damping isn't calculated, but taken as 0.1 eV. The transitions between bands are smeared by 0.1 eV, and their lifetimes, which would smooth peaks and dips, are left out.", "A reflectance is a flat surface's at normal incidence, and the colour is that of its mirror reflection in daylight. They and ε are means over polarisations. The film is free-standing and has that mean ε, and the sunlight is AM1.5G. The sphere is far smaller than the wavelength, and a value for a range is a mean over photon energy. The dip is the lowest clear local minimum from 390 to 750 nm, and its place is only rough.", "The lowest plasmon is taken as the first energy at which ε₁ rises through zero with an ε₂ under 2, or under 5 if that zero is sharp. The strongest peak of energy loss can lie far higher. Over 8 eV ε₁ often grazes zero, so the plasmon can be many eV wide, and another zero could have counted. Its energy hasn't been tested against measurement."], "caution": "The crystal's structure or ground state is in some doubt; see the notes after the results.", "structure": {"cell": {"a": 14.679, "b": 4.015, "c": 5.67, "beta": 102.93}, "sites": [["Hf", "2a", 0, 0, 0], ["Hf", "4i", 0.191, 0, 0.6274], ["Pd", "2c", 0, 0, 0.5], ["Pd", "4i", 0.2001, 0, 0.1225], ["Pd", "4i", 0.3987, 0, 0.6903], ["Pd", "4i", 0.4038, 0, 0.1946]], "relaxed_in": "r²SCAN", "starting_structure": "a calculated one from the Alexandria database"}, "values": {"unscreened_plasma_energy_of_free_electrons_eV": 2.63, "least_unscreened_plasma_energy_over_polarisations_eV": 1.48, "polarisation_of_plasmon_and_onset": "in the direction in which the crystal conducts best", "lowest_plasmon_eV": 10.23, "interband_onset_eV": null, "reflectance_percent": {"450 nm": 51, "550 nm": 48, "633 nm": 49, "650 nm": 49}, "permittivity_at_633_nm": {"ε1": 10, "ε2": 20}, "dip_in_reflectance": {"wavelength_nm": 570, "reflectance_percent": 47}, "interband_ε2": {"0.5 eV": 39, "0.75 eV": 26, "1 eV": 27, "1.25 eV": 27, "1.5 eV": 22, "2 eV": 19, "3 eV": 21, "5 eV": 12}, "colour_CIELAB": {"L*": 75, "a*": 0, "b*": -2, "C*": 2}, "sunlight_absorbed_by_an_opaque_piece_percent": 48, "daylight_through_a_10_nm_film_percent": 22, "width_of_hyperbolic_range_eV": 0.0, "absorption_of_a_small_sphere_in_water_um2_per_um3": {"400 to 700 nm": 9.6, "700 to 1350 nm": 4.4}, "mean_interband_ε2_from_800_to_2500_nm": 27}, "ground_state": {"method": "r²SCAN", "program": "dft", "energy_above_hull_meV_per_atom": 52, "magnetic_order": "none"}, "notes_on_the_results": {"notes": ["The free electrons' plasma energy is 2.63 eV (3.2 along b, 2.9 at 6° from c and 1.5 nearly perpendicular to the bc plane). The plasmon is given for light polarised in the direction in which the crystal conducts best. That polarisation's ε₁ first rises through zero at 0.64 eV, but with an ε₂ of 31 that is too damped to count as a plasmon. The lowest zero that is sharp, or has little loss, is the plasmon at 10.23 eV.", "For light polarised in the direction in which the crystal conducts best, the ε₂ of the transitions between bands is already over 1 at 0.3 eV, the lowest energy that is looked at, so no onset is given. A clear window, in which it stays under 1 just above the plasmon, is looked for only where the plasmon lies under 5 eV.", "At 633 nm, depending on the polarisation, the reflectance runs from 47 to 50%, a contrast of 4 points by the unrounded values.", "The absorption of a small sphere of it in water has no strong, clear peak between 0.5 and 5 eV, but rises to 47 μm² per μm³ by 5 eV. The sphere's plasmon needs ε₁ near −3.5 and a small ε₂.", "From 0.3 eV, the lowest energy that is looked at, to 0.70 eV, ε₁ is negative for one polarisation and positive for another, and that is the widest of several such stretches. But to count as hyperbolic it has to be larger in size than ε₂ in both, and no such range is 0.05 eV wide. Within that stretch it comes nearest at 0.46 eV, where ε is −21 + 46i along b and 17 + 36i nearly perpendicular to the bc plane.", "The remaining notes are on the crystal's structure and ground state.", "Learned potentials relaxed some other structures of this formula and put them higher, and DFT didn't calculate them, so one may still be lower."]}, "run_times": {"this_property": ["r²SCAN single point with independent-particle optics (10 atoms, 405 k-points, 202 bands, k·p interpolation between the k-points): 1.9 min on 16 vCPUs (Intel Xeon)."]}}